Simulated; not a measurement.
{"formula": "NO2F", "space_group": "P2_1/c", "property": "refractive index and optical absorption", "method": {"name": "r²SCAN+rVV10 by independent particles, moved to HSE06's gap, without excitons, local fields, phonons or spin–orbit coupling", "program": "dft", "known_error": "In our tests on three crystals of molecules or rare-gas atoms the refractive index was 6 to 9% too high, partly because their relaxed cells are denser than the measured ones."}, "notes": ["Local fields, which are strong in a molecule or a molecular ion, would lower the index most along its bonds, and can halve the birefringence.", "The onsets rest on HSE06's gap, which is too narrow in such crystals, and leave out excitons, which lower a real edge and so take back much of that error, or reverse it. In our two tests, that gap lay 0.3 and 0.4 eV above the measured edge of absorption.", "Coordinates of k are in the reciprocal axes of the conventional cell.", "The remaining notes are on the crystal's structure and ground state.", "The crystal lies 9 meV per atom above another structure of this formula, one built by analogy with a form of BrO₂F, in space group Cc.", "In a crystal of molecules, the gap in r²SCAN+rVV10 was typically 35 to 45% narrower than by G₀W₀ in our tests."], "structure": {"cell": {"a": 4.075, "b": 4.177, "c": 12.694, "beta": 104.02}, "sites": [["N", "4e", 0.2002, 0.0732, 0.3729], ["O", "4e", 0.0017, 0.7199, 0.0954], ["O", "4e", 0.3633, 0.658, 0.8987], ["F", "4e", 0.2731, 0.223, 0.2736]], "relaxed_in": "r²SCAN+rVV10", "starting_structure": "a calculated one from the Alexandria database"}, "values": {"refractive_index_at_long_wavelengths": 1.57, "electronic_permittivity": 2.46, "refractive_index_at_589_nm": 1.59, "refractive_index_at_589_nm_by_polarisation": {"at 49° from c": 1.44, "along b": 1.63, "at 35° from a": 1.68}, "birefringence_at_long_wavelengths": 0.224, "birefringence_at_589_nm": 0.236, "abbe_number": 43, "onset_of_direct_absorption_at_1_per_μm_eV": 6.51, "onset_above_band_gap_eV": 0.04, "onset_of_direct_absorption_at_10_per_μm_eV": 7.26, "direct_absorption_at_589_nm_per_μm": 0, "efficiency_of_an_ideal_solar_cell_0.5_μm_thick_by_direct_absorption_percent": 0.0}, "ground_state": {"method": "r²SCAN+rVV10", "program": "dft", "energy_above_hull_meV_per_atom": 9, "magnetic_order": "none"}, "notes_on_the_results": {"notes": ["Every transition is moved up by 1.59 eV, which makes the least direct gap 6.47 eV, as in HSE06. That is also its band gap.", "The transition across r²SCAN+rVV10's least direct gap, at a point near k = (0.5, 0.46, 0), is weak: its Kane energy 2|p|²/m is 0.08 eV, as a mean over polarisations. Several states lie at each end, and the Kane energy is summed over those at one end. The first transition at that point whose mean Kane energy is 1 eV or more lies 0.80 eV higher.", "Some polarisation reaches 1 per μm at 6.50 eV, and at 6.79 eV all of them do, a spread of 0.29 eV. The first polarisation lies along b and the last nearly perpendicular to the ab plane, 90° apart. In between, the strongest absorption falls back to 0.90 per μm, at 6.71 eV.", "Up to 13 eV, the mean ε₂, smoothed by 0.1 eV, has peaks of 7.6 at 7.9 eV and 2.3 at 9.7 eV."]}, "run_times": {"this_property": ["HSE06 single point with band energies (16 atoms, 30 k-points, bands at 8 k-points): 16 s on 16 vCPUs (Intel Xeon).", "r²SCAN+rVV10 single point with independent-particle optics (16 atoms, 100 k-points, 50-point k-mesh for the optics, 95 bands, k·p interpolation between the k-points): 33 s on 4 vCPUs (Intel Xeon).", "r²SCAN+rVV10 single point with independent-particle optics (16 atoms, 100 k-points, 1 k-point for the optics, 30 empty bands): 46 s on 4 vCPUs (Intel Xeon).", "Together these used 9.5 vCPU-minutes."]}}